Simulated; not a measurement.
{"reaction": "[Ge(H₃SiO₄)(OH)₃] + H₄SiO₄ ⇌ [Ge(H₃SiO₄)₂(OH)₂] + H₂O", "what": "Exchange of hydroxide, oxide or water for H₄SiO₄, to give Ge(IV) with 2 × silicate, at a net charge of 0", "ligand": {"name": "silicate", "as_a_neutral_molecule": "H₄SiO₄", "SMILES_without_its_movable_protons,_and_with_its_donors_numbered": "[O-:1][Si]([O-:2])([O-:3])[O-:4]"}, "about": "An equilibrium in water at 25 °C and infinite dilution, of the sort that decides what wet etches, cleans and polishes dissolve and keep in solution. A complex here has one central atom, and is given in its lowest form found, with whatever number of bound waters that has. Ions and ligands are crossed to fill series, so many of these species would really precipitate, polymerise or react further, or form too slowly to be seen, and none of that is considered.", "series": ["Exchange of hydroxide, oxide or water for H₄SiO₄, to give M(IV) with 2 × silicate, at a net charge of 0", "Exchange of hydroxide, oxide or water for L, with a charge of 0, to give Ge(IV) with 2 × L, at a net charge of 0", "Exchange of hydroxide, oxide or water for H₄SiO₄, to give Ge(IV) with n × silicate, at a net charge of 0", "Exchange of hydroxide, oxide or water for H₄SiO₄, to give Ge(IV) with 2 × silicate, at a net charge of q"], "method": {"solvent": "There are two models of the water, both inside a continuum. The fuller one gives each solute 12 explicit outer waters, beyond any that are bound to its centre. The other has no outer waters. The continuum has no hydrogen bonds, and hydrates small or highly charged ions too weakly, so without outer waters a reaction that neutralises charge is often too favourable by many powers of ten.", "structures": "The learned potential OrbMol-v2, with a cheap continuum and corrections from DFT, searched the number of bound waters, the donors, the protons' places, the shape and the conformation. The lowest forms were then relaxed in B3LYP-D4 by PySCF, in C-PCM water with SMD's radii, with def2-SVP on H to F, def2-TZVP on heavier atoms (less the main groups' f functions), and diffuse functions on N, chalcogens and halogens. They were ranked by their free energy in ωB97M-V, the main method, less 8 kJ/mol for each bound water, which is our estimate of its gain from outer waters. The lowest was given outer waters, as were any close second and any likely form with one or two more bound waters, which may last only among outer ones. The lowest of those was then taken, by that method and the potential's vibrations, or by DFT's own where those were in doubt. It's used in every method. The model with no outer waters uses the form from which that cluster was begun, which needn't be its own lowest. Except under its clusters, a species is described below as it is with no outer waters.", "outer_waters": "The learned potential searched about 250 arrangements of the outer waters on that form, and B3LYP-D4 relaxed the whole of the likeliest cluster in which the solute keeps its protons and ligands. Its vibrations are from one-sided differences of DFT's forces, less the potential's estimate of their anharmonic error. A solute X has the chemical potential of X(H₂O)₁₂, less that of (H₂O)₁₂ at a twelfth of the liquid's concentration. One minimum so stands for the liquid's many arrangements. Bound waters may come off as it relaxes, which leaves more than 12 outer ones, and those further ones are subtracted at water's own chemical potential. The solute's conformation isn't searched again among the waters, so it may keep an inner hydrogen bond that they would really open. A free ligand, or an ion with only water's ligands, usually has the mean of two or three independent searches. Any CCSD(T) value with outer waters is ωB97M-V's, plus what CCSD(T) changes in the reaction without them, in which each proton is for this counted as H₃O⁺ less H₂O. There is none if a species has another form among the waters.", "free_energies": "All methods share the terms for nuclear motion: a rigid rotor with B3LYP-D4's unscaled harmonic vibrations, from differences of its forces, with Grimme's free-rotor entropy for modes under about 100 cm⁻¹. Small imaginary wavenumbers, which waters' nearly free turns often give, count as real. The terms include the spin's multiplicity and the symmetry number, which for a complex and its clusters is that of its donors on the nearest ideal polyhedron, halved if it's chiral and its ligand isn't. A linear complex has the whole molecule's, if that is larger. Other forms, conformers and orbital degeneracy aren't counted. Solutes are at 1 mol/L, and water is the pure liquid.", "energies": "Final energies are single points by PySCF, in the def2-TZVPD basis with density fitting, in SMD's continuum of water at 25 °C, with SMD18's radii for Br and I and at least 2 Å for each metal. Elements past Kr have def2's scalar-relativistic core potentials, and there is no other relativity, no spin–orbit coupling and no counterpoise correction. The second continuum is C-PCM, with 1.2 times the van der Waals radii (1.32 Å for H, and at least 2.4 Å for metals) and no surface tensions. The values in a vacuum are on the same structures. There most ions with two or more negative charges don't bind their last electrons, which only the basis holds in. CCSD(T) is a composite estimate of its basis limit in a vacuum, with ωB97M-V's solvation energy added: Hartree–Fock in quadruple zeta, MP2's correlation extrapolated from triple and quadruple zeta (both by PySCF), and Psi4's DLPNO-CCSD(T) less its local MP2 in triple zeta, with its normal cut-offs, but for a tight one on pairs and looser ones on triples. The bases are jun-cc-pV(n+d)Z for H, B to F and Al to Cl, cc-pwCVnZ for the d block, and aug-cc-pwCVnZ less its highest diffuse shell for the heavier p block, with core potentials from Cu on. The d block's outer cores and the heavier p block's d shells are correlated, and other cores are frozen. On 14 small reactions of ours, the local approximation was 0.014 eV (0.6% of their mean size) from canonical CCSD(T) on average, and at most 0.04 eV (3%), and bound every complex a little too weakly.", "water": "With outer waters, a water molecule's chemical potential is the step from (H₂O)₁₂ to (H₂O)₁₃, by the means of about 16 searches of each. Without them, it's that of one molecule in the continuum, at 55.34 mol/L.", "properties": "Charges, spins and Wiberg's bond orders are of ωB97M-V's orbitals in SMD, in intrinsic atomic orbitals that are built on the free atoms' Hartree–Fock orbitals. The frontier levels are that calculation's too, where the lowest empty one is often a diffuse state, and the dipole is about the centre of mass.", "tests": "Of 464 species that were searched again with twice the starts, 13 came out over 14 kJ/mol lower with outer waters, which is 2.5 powers of ten in a constant, and 13 as much higher. The largest fall was 25 kJ/mol. Of 925 searches of outer waters on ions that had several, 1 ended over 25 kJ/mol above their middle one, or the lower of two. Such a stray is left out, but wouldn't be noticed in a complex with a ligand, which nearly always has only one. In 189 reactions with no outer waters, ωB97M-V/def2-QZVPPD was 2.9 kJ/mol from the main method on average (4.2% of their free energies' mean size). In 189 reactions with no outer waters, ωB97M-V by Psi4 was 0.9 kJ/mol from the main method on average (1.3% of their free energies' mean size).", "runs": "The runs below include those on rival forms, whose warnings needn't apply to the forms that are used."}, "results": [{"model": "with 12 outer waters", "equation": "[Ge(H₃SiO₄)(OH)₃] + H₄SiO₄ ⇌ [Ge(H₃SiO₄)₂(OH)₂] + H₂O", "known_error": "We found too few measured constants of this sort to check it. As a rough guide, this is the check of our binding constants. Against 553 binding constants that were measured, or follow from measured constants, ωB97M-V's values with 12 outer waters were 2.5 powers of ten off on average (50% of their mean size), with a mean error of +1.8.", "scatter": "Independent searches of one solute's outer waters scatter by about 6 kJ/mol, which here is a standard deviation of about 1.5 in the value.", "log₁₀ K of exchange": {"ωB97M-V": -1.4, "PBE0-D3(BJ)": -2.3, "r²SCAN-D4": -2.8, "CCSD(T)": -1.5}, "agreement": "The 4 methods agree in sign, and span 1.4, or 100% of ωB97M-V's value. They share the structures and the model of the water, whose errors aren't in that spread."}, {"model": "with no outer waters", "equation": "[Ge(H₃SiO₄)(OH)₃] + H₄SiO₄ ⇌ [Ge(H₃SiO₄)₂(OH)₂] + H₂O", "known_error": "We found too few measured constants of this sort to check it. As a rough guide, this is the check of our binding constants. Against 553 binding constants that were measured, or follow from measured constants, ωB97M-V's values with no outer waters were 9.3 powers of ten off on average (185% of their mean size), with a mean error of +9.3.", "log₁₀ K of exchange": {"ωB97M-V": -0.2, "PBE0-D3(BJ)": 0.0, "r²SCAN-D4": -0.1, "LC-ωPBE-D3(BJ)": 0.1, "CCSD(T)": -0.4}, "agreement": "The 5 methods differ in sign, and span 0.5. They share the structures and the model of the water, whose errors aren't in that spread.", "in_another_continuum": {"ωB97M-V in C-PCM": 0.8}}], "free_energy's_parts_kJ_per_mol": {"ωB97M-V energy in a vacuum": -47.0, "ωB97M-V SMD solvation": 18.5, "B3LYP-D4 nuclear motion, with spin and symmetry": 29.7, "total with no outer waters": 1.2, "ωB97M-V change to the model with outer waters": 6.6, "total with 12 outer waters": 7.8}, "species": [{"species": "[Ge(H₃SiO₄)(OH)₃]", "spin": "singlet", "coordination_number": 4, "shape": "tetrahedral", "bonds_to_the_centre": [{"donor": "O of H₃SiO₄", "B3LYP-D4_lengths_Å": [1.76], "ωB97M-V_bond_orders": [0.73]}, {"donor": "OH", "B3LYP-D4_lengths_Å": [1.767, 1.773, 1.774], "ωB97M-V_bond_orders": [0.79, 0.78, 0.77]}], "ωB97M-V_charges_e": {"Ge": 1.82, "H₃SiO₄": -0.49, "OH, on average": -0.44}, "the_ligands'_movable_protons_are_on": {"O": 3}, "most_positive_proton": {"on": "O", "ωB97M-V_charge_e": 0.428, "B3LYP-D4_bond_length_Å": 0.969}, "ωB97M-V_levels_eV": {"highest filled": -11.549, "lowest empty": 0.386}, "ωB97M-V_dipole_D": 5.21, "ωB97M-V_SMD_solvation_energy_kJ_per_mol": -123.8, "CCSD_T1_diagnostic": 0.0124, "B3LYP-D4_zero_point_energy_kJ_per_mol": 229.6, "symmetry_number": 3, "searched": {"relaxations by the learned potential": 660, "constitutions ranked by DFT": 28, "forms that DFT began to relax": 11}, "other_forms": [{"form": "[Ge(H₃SiO₄)(OH)₃(H₂O)]", "spin": "singlet", "shape": "trigonal bipyramidal", "donors": {"O of H₃SiO₄": 1, "H₂O": 1, "OH": 3}, "the_ligands'_movable_protons_are_on": {"O": 3}, "free_energy_above_it_with_no_outer_waters_kJ_per_mol": {"ωB97M-V": 18.5, "PBE0-D3(BJ)": 23.1, "r²SCAN-D4": 15.9, "LC-ωPBE-D3(BJ)": 25.9}}], "its_clusters_with_outer_waters": [{"hydrogen_bonds_given_to_the_outer_waters": 6, "hydrogen_bonds_taken_from_them": 5, "ωB97M-V_charge_on_them_e": 0.24, "B3LYP-D4_bonds_to_the_centre_Å": {"O of H₃SiO₄": [1.765], "OH": [1.758, 1.773, 1.782]}, "ωB97M-V_chemical_potential_less_that_with_no_outer_waters_kJ_per_mol": -8.7}]}, {"species": "H₄SiO₄", "spin": "singlet", "the_ligands'_movable_protons_are_on": {"O": 4}, "most_positive_proton": {"on": "O", "ωB97M-V_charge_e": 0.428, "B3LYP-D4_bond_length_Å": 0.969}, "ωB97M-V_most_negative_donor's_charge_e": -0.92, "ωB97M-V_levels_eV": {"highest filled": -11.719, "lowest empty": 0.585}, "ωB97M-V_dipole_D": 0.04, "ωB97M-V_SMD_solvation_energy_kJ_per_mol": -61.8, "CCSD_T1_diagnostic": 0.011, "B3LYP-D4_zero_point_energy_kJ_per_mol": 146.7, "symmetry_number": 2, "searched": {"relaxations by the learned potential": 176, "constitutions ranked by DFT": 1, "forms that DFT began to relax": 5}, "its_clusters_with_outer_waters": [{"hydrogen_bonds_given_to_the_outer_waters": 4, "hydrogen_bonds_taken_from_them": 5, "ωB97M-V_charge_on_them_e": 0.13, "ωB97M-V_chemical_potential_less_that_with_no_outer_waters_kJ_per_mol": 3.9}, {"hydrogen_bonds_given_to_the_outer_waters": 4, "hydrogen_bonds_taken_from_them": 5, "ωB97M-V_charge_on_them_e": 0.13, "ωB97M-V_chemical_potential_less_that_with_no_outer_waters_kJ_per_mol": 3.7}, {"hydrogen_bonds_given_to_the_outer_waters": 4, "hydrogen_bonds_taken_from_them": 5, "ωB97M-V_charge_on_them_e": 0.12, "ωB97M-V_chemical_potential_less_that_with_no_outer_waters_kJ_per_mol": 6.5}]}, {"species": "[Ge(H₃SiO₄)₂(OH)₂]", "spin": "singlet", "coordination_number": 4, "shape": "tetrahedral", "bonds_to_the_centre": [{"donor": "O of H₃SiO₄", "B3LYP-D4_lengths_Å": [1.765, 1.774], "ωB97M-V_bond_orders": [0.72, 0.71]}, {"donor": "OH", "B3LYP-D4_lengths_Å": [1.757, 1.767], "ωB97M-V_bond_orders": [0.82, 0.79]}], "ωB97M-V_charges_e": {"Ge": 1.82, "H₃SiO₄, on average": -0.47, "OH, on average": -0.44}, "the_ligands'_movable_protons_are_on": {"O": 6}, "most_positive_proton": {"on": "O", "ωB97M-V_charge_e": 0.433, "B3LYP-D4_bond_length_Å": 0.97}, "ωB97M-V_levels_eV": {"highest filled": -11.472, "lowest empty": 0.359}, "ωB97M-V_dipole_D": 7.96, "ωB97M-V_SMD_solvation_energy_kJ_per_mol": -136.2, "CCSD_T1_diagnostic": 0.0122, "B3LYP-D4_zero_point_energy_kJ_per_mol": 323.4, "symmetry_number": 2, "searched": {"relaxations by the learned potential": 308, "constitutions ranked by DFT": 19, "forms that DFT began to relax": 9}, "B3LYP-D4_harmonic_wavenumbers_cm⁻¹": "26 36 51 82 104 113 131 156 165 190 194 208 215 221 232 241 269 269 281 294 336 342 349 373 385 400 414 424 547 575 686 701 730 774 779 781 784 840 866 878 904 915 922 944 955 977 1028 1039 1051 3477 3622 3771 3788 3805 3807 3810 3811", "B3LYP-D4_atoms_Å": "Ge 0.000 0.000 0.000; O -1.257 3.815 0.581; Si 0.052 3.123 -0.096; O 0.384 1.650 0.528; O 1.346 4.066 0.202; O -0.176 2.811 -1.696; O -1.629 -0.371 0.569; Si -2.842 0.426 1.295; O -2.338 0.821 2.794; O -4.102 -0.607 1.241; O -3.198 1.852 0.549; O 1.016 -1.201 0.782; O 0.097 -0.092 -1.762; H 1.245 5.029 0.235; H -4.954 -0.337 1.615; H -3.667 1.837 -0.301; H -0.550 3.488 -2.280; H -2.870 1.414 3.345; H -0.021 0.805 -2.135; H 1.928 -1.203 0.446; H -2.069 3.258 0.589", "its_clusters_with_outer_waters": [{"hydrogen_bonds_given_to_the_outer_waters": 7, "hydrogen_bonds_taken_from_them": 4, "ωB97M-V_charge_on_them_e": 0.39, "B3LYP-D4_bonds_to_the_centre_Å": {"O of H₃SiO₄": [1.76, 1.767], "OH": [1.753, 1.772]}, "ωB97M-V_chemical_potential_less_that_with_no_outer_waters_kJ_per_mol": -6.4}], "the_first_cluster's_B3LYP-D4_atoms_Å": "Ge 0.000 0.000 0.000; O -2.083 3.356 -0.679; Si -0.591 2.912 -1.156; O 0.017 1.760 -0.164; O 0.377 4.228 -1.050; O -0.670 2.361 -2.696; O -1.610 -0.546 0.455; Si -3.143 -0.418 -0.079; O -4.091 -0.353 1.250; O -3.448 -1.728 -1.008; O -3.358 0.955 -0.952; O 1.005 -0.486 1.351; O 0.429 -0.725 -1.559; H 1.341 3.996 -1.131; H -4.265 -1.687 -1.558; H -3.478 0.847 -1.941; H 0.086 2.556 -3.321; H -5.051 -0.321 1.013; H 1.192 -0.228 -1.962; H 1.992 -0.294 1.241; H -2.718 2.599 -0.684; O 2.544 0.721 -2.474; H 3.313 0.188 -2.155; H 2.605 0.713 -3.442; O 2.864 3.235 -1.397; H 2.772 2.352 -1.837; H 3.486 3.741 -1.941; O 3.560 0.031 1.171; H 3.614 1.019 1.191; H 3.939 -0.239 0.307; O -6.592 -0.340 0.091; H -6.381 -0.525 -0.852; H -7.006 0.537 0.087; O -2.831 3.020 -4.289; H -2.496 3.129 -5.192; H -2.030 2.862 -3.736; O -3.668 0.521 -3.551; H -2.848 -0.021 -3.671; H -3.466 1.402 -3.950; O 1.205 3.140 -4.416; H 1.082 4.097 -4.197; H 2.098 2.928 -4.104; O 0.345 -2.824 2.695; H 0.615 -2.007 2.218; H 1.178 -3.239 2.961; O -5.667 -1.032 -2.476; H -6.164 -1.593 -3.089; H -5.120 -0.429 -3.031; O 0.532 5.647 -3.506; H 0.429 5.318 -2.587; H 1.197 6.349 -3.450; O -1.390 -0.997 -3.675; H -0.845 -0.804 -4.452; H -0.786 -0.872 -2.907; O 3.524 2.764 1.227; H 3.340 2.996 0.285; H 4.374 3.181 1.431; O 4.550 -0.747 -1.351; H 5.469 -0.503 -1.547; H 4.501 -1.703 -1.514"}], "run_times": ["a search by a learned potential (OrbMol-v2, with a cheap continuum), with single points by B3LYP-D4 in C-PCM water in PySCF (21 atoms): 136 s on 16 vCPUs (Intel Xeon).", "relaxation of the likeliest forms by B3LYP-D4 in C-PCM water, in PySCF, 2 runs (21 atoms): 423 to 439 s each on 8 vCPUs (AMD EPYC, Intel Xeon).", "a search by a learned potential (OrbMol-v2, with a cheap continuum), with single points and forces by B3LYP-D4 in C-PCM water in PySCF, 3 runs (21 to 27 atoms): 252 to 659 s each on 16 vCPUs (AMD EPYC).", "a search by a learned potential (OrbMol-v2, with a cheap continuum), with single points by B3LYP-D4 in C-PCM water in PySCF, 2 runs (3 to 9 atoms): 18 to 60 s each on 8 vCPUs (AMD EPYC).", "relaxation of the likeliest forms by B3LYP-D4 in C-PCM water, in PySCF, 2 runs (3 to 9 atoms): 17 to 154 s each on 4 vCPUs (AMD EPYC).", "vibrations by B3LYP-D4 in C-PCM water, in PySCF, 2 runs (3 to 9 atoms): 5 to 172 s each on 4 vCPUs (AMD EPYC).", "def2-TZVPD single points in PySCF, in four functionals in SMD water, and in ωB97M-V also in C-PCM and a vacuum, 9 runs (3 to 18 atoms): 11 to 511 s each on 4 vCPUs (AMD EPYC, Intel Xeon).", "vibrations by B3LYP-D4 in C-PCM water, in PySCF, 3 runs (15 to 21 atoms): 199 to 589 s each on 16 vCPUs (AMD EPYC, Intel Xeon).", "a search for forms with more bound waters by a learned potential (OrbMol-v2, with a cheap continuum), with single points by B3LYP-D4 in C-PCM water in PySCF, 2 runs (21 to 27 atoms): 62 to 103 s each on 8 vCPUs (Intel Xeon).", "a search of outer waters by a learned potential (OrbMol-v2, with a cheap continuum), 7 runs (45 to 60 atoms): 547 to 1,068 s each on 32 vCPUs (AMD EPYC, Intel Xeon).", "relaxation with outer waters by B3LYP-D4 in C-PCM water, in PySCF, 5 runs (45 to 54 atoms): 342 to 1,120 s each on 16 vCPUs (AMD EPYC, Intel Xeon).", "def2-TZVPD single points in PySCF, in three functionals in SMD water, 4 runs (45 to 51 atoms): 561 to 1,032 s each on 16 vCPUs (AMD EPYC, Intel Xeon).", "def2-TZVPD single points in PySCF, in three functionals in SMD water, 3 runs (54 to 60 atoms): 534 to 1,284 s each on 32 vCPUs (AMD EPYC).", "vibrations with outer waters by B3LYP-D4 in C-PCM water, in PySCF, 9 runs (45 to 60 atoms): 1,294 to 3,257 s each on 32 vCPUs (AMD EPYC).", "relaxation of the likeliest forms by B3LYP-D4 in C-PCM water, in PySCF (27 atoms): 1,427 s on 16 vCPUs (AMD EPYC).", "def2-TZVPD single points in PySCF, in four functionals in SMD water, and in ωB97M-V also in C-PCM and a vacuum, 4 runs (21 to 27 atoms): 510 to 1,023 s each on 8 vCPUs (AMD EPYC, Intel Xeon).", "relaxation with outer waters by B3LYP-D4 in C-PCM water, in PySCF, 2 runs (57 to 60 atoms): 742 to 1,115 s each on 32 vCPUs (AMD EPYC)."]}